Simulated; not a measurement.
{"formula": "Ba4CePd3O12", "space_group": "C2/m", "property": "refractive index and optical absorption", "method": {"name": "r²SCAN by independent particles, moved to HSE06's gap, without excitons, local fields, phonons or spin–orbit coupling", "program": "dft", "known_error": "In our tests on 54 crystals with direct gaps over 1.2 eV, it missed the refractive index measured below the gap by 3% on average, while Abbe numbers were about a quarter too high, and absorption near the edge was often only half the measured."}, "notes": ["r²SCAN misplaces the f levels of Ce, so the transitions from or to them are unreliable.", "If this gap lies between the filled and the empty d levels of Pd, excitations within that shell can absorb light far below it.", "The onsets share the error of HSE06's gap. In our three tests on gaps that end in an empty f level, HSE06 without spin–orbit coupling lay 0 to 1.1 eV above the measured optical gap.", "Coordinates of k are in the reciprocal axes of the conventional cell.", "The remaining notes are on the crystal's structure and ground state.", "In our tests on compounds of Rh, Ir, Pd, Pt or Au with oxygen or a halogen, the gap in r²SCAN was typically 30 to 50% narrower than HSE06's, which may itself be too wide."], "structure": {"cell": {"a": 10.16, "b": 5.864, "c": 10.807, "beta": 112.06}, "sites": [["Ba", "4i", 0.1311, 0, 0.3847], ["Ba", "4i", 0.2737, 0, 0.8527], ["Ce", "2a", 0, 0, 0], ["Pd", "2d", 0, 0.5, 0.5], ["Pd", "4i", 0.428, 0, 0.237], ["O", "4i", 0.2325, 0, 0.0999], ["O", "4i", 0.3786, 0, 0.6103], ["O", "8j", 0.0137, 0.2577, 0.8588], ["O", "8j", 0.1154, 0.2745, 0.6399]], "relaxed_in": "r²SCAN", "starting_structure": "a guess, made by putting other elements into another crystal's structure, and relaxing or resizing it with learned potentials"}, "values": {"refractive_index_at_long_wavelengths": 2.34, "electronic_permittivity": 5.48, "refractive_index_at_589_nm": 2.46, "refractive_index_at_589_nm_by_polarisation": {"along b": 2.4, "at 5° from a": 2.41, "nearly perpendicular to the ab plane": 2.58}, "birefringence_at_long_wavelengths": 0.147, "birefringence_at_589_nm": 0.172, "abbe_number": 14, "onset_of_direct_absorption_at_1_per_μm_eV": 3.5, "onset_above_band_gap_eV": 0.08, "onset_of_direct_absorption_at_10_per_μm_eV": 3.81, "direct_absorption_at_589_nm_per_μm": 0, "efficiency_of_an_ideal_solar_cell_0.5_μm_thick_by_direct_absorption_percent": 1.2}, "ground_state": {"method": "r²SCAN", "program": "dft", "energy_above_hull_meV_per_atom": 0, "magnetic_order": "none"}, "notes_on_the_results": {"notes": ["Every transition is moved up by 1.40 eV, which makes the least direct gap 3.49 eV, as in HSE06. The band gap in HSE06 is 3.42 eV, and without phonons nothing is absorbed between the two.", "The transition across r²SCAN's least direct gap, at a point near k = (0.55, 0.44, −0.49), is weak: its Kane energy 2|p|²/m is 0.02 eV, as a mean over polarisations. The first transition at that point whose mean Kane energy is 1 eV or more lies 1.50 eV higher.", "The polarisations' onsets lie close together: their spread, from where one reaches 1 per μm to where all do, is 0.07 eV.", "Up to 10 eV, the mean ε₂, smoothed by 0.1 eV, has peaks of 9.8 at 5.1 eV and 7.0 at 6.2 eV."]}, "run_times": {"this_property": ["HSE06 single point with band energies (20 atoms, 32 k-points, bands at 2 k-points): 2.0 min on 16 vCPUs (AMD EPYC).", "r²SCAN single point with independent-particle optics (20 atoms, 64 k-points, 199 bands, k·p interpolation between the k-points): 1.7 min on 4 vCPUs (AMD EPYC).", "r²SCAN single point with independent-particle optics (20 atoms, 64 k-points, 1 k-point for the optics, 77 empty bands): 56 s on 4 vCPUs (AMD EPYC).", "Together these used 42 vCPU-minutes."]}}